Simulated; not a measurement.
{"formula": "CdZnS2", "space_group": "Pmc2_1", "property": "pair of antisites", "of": {"defect": "Cd and Zn on each other's sites", "charge": 0}, "method": {"name": "r²SCAN supercell, relaxed in a fixed cell", "program": "dft", "known_error": "It wasn't checked against measurement; in our tests larger cells changed it by up to 0.52 eV, and may change it by more where the two atoms aren't neighbours or leave their sites."}, "notes": ["Two nearby atoms of unlike elements, from among Cd and Zn, were exchanged in a supercell of 64 atoms that repeats every 12.4 Å, and all atoms were relaxed in the fixed cell.", "Only the neutral defect was calculated, though in a crystal with a gap a charged one may cost less.", "The remaining notes are on the crystal's structure and ground state.", "The gap in r²SCAN is typically 20 to 30% too narrow, by our tests."], "values": {"energy_to_exchange_two_nearby_atoms_eV": 0.06}, "structure": {"cell": {"a": 3.951, "b": 6.937, "c": 6.516}, "sites": [["Cd", "2a", 0, 0.1718, 0], ["Zn", "2b", 0.5, 0.338, 0.4961], ["S", "2a", 0, 0.1803, 0.3903], ["S", "2b", 0.5, 0.3533, 0.8548]], "relaxed_in": "r²SCAN", "starting_structure": "a calculated one from the Alexandria database"}, "ground_state": {"method": "r²SCAN", "program": "dft", "energy_above_hull_meV_per_atom": 13, "magnetic_order": "none"}, "notes_on_the_results": {"notes": ["The cheapest pair is Cd–Zn (4.05 Å), whose exchange takes 0.06 eV.", "The mean distance to the atoms that were nearest to each site goes from 2.54 to 2.36 Å with Zn on Cd's site (4 S) and from 2.35 to 2.53 Å with Cd on Zn's site (4 S).", "The crystal's gap in r²SCAN is 2.01 eV, and the swap leaves no level deep in it, and no free electrons or holes.", "A learned potential (PET-OMat) gave DFT its first guesses, and found no other low minimum by pushing the atoms around this pair, leaving aside any in which it goes back. Also relaxed: Cd–Zn (3.93 Å), 0.01 eV higher; Cd–Zn (4.00 Å), 0.01 eV higher; Cd–Zn (3.96 Å), 0.01 eV higher."]}, "run_times": {"this_property": ["The learned potential PET-OMat, relaxations of a supercell with an antisite pair (64 atoms, 4 defect positions): 30 s on 16 vCPUs (AMD EPYC).", "r²SCAN relaxation in a fixed cell, 5 runs (64 atoms, 4 k-points, 4 steps): 22 to 27 s each on 16 vCPUs (AMD EPYC), summing to 2.0 min.", "r²SCAN single point, 12 runs (64 atoms): from 23 s (4 k-points, spin-polarised) to 50 s (16 k-points) on 16 vCPUs, summing to 7.0 min.", "r²SCAN single point, 2 runs (8 atoms): 6 s (32 k-points) and 12 s (128 k-points) on 4 vCPUs (AMD EPYC).", "Together these used 2.5 vCPU-hours.", "Its runs, timed or not, include those on the perfect crystal."]}}